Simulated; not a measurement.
{"formula": "CaMgRhGe2", "space_group": "I-4m2", "property": "Bader charges", "method": {"name": "r²SCAN, with Bader's analysis of the density", "program": "our DFT code", "known_error": "In our tests on over 100 crystals, our DFT code's and VASP's mean charges of an element differed by 0.01 e in the median, and by about 0.3 e at most, in perchlorates, where our DFT code's match a calculation with all the electrons."}, "notes": ["A Bader charge is not an oxidation state: in a salt it's usually smaller, and in an alloy it also counts how the atoms share the space.", "Our own script averages the atoms' charges, and gives any maximum of the density on a bond between two like atoms of a non-metal or metalloid to those atoms.", "Electrons between the atoms, as in an electride, count as an atom's unless the density has a maximum there."], "values": {"mean_charges_e": {"Ca": 1.4, "Mg": 1.58, "Rh": -1.0, "Ge": -0.99}, "mean_basin_volumes_Å3": {"Ca": 13.9, "Mg": 5.7, "Rh": 24.6, "Ge": 25.4}}, "structure": {"cell": {"a": 4.12, "c": 11.194}, "sites": [["Ca", "2a", 0, 0, 0], ["Mg", "2c", 0, 0.5, 0.25], ["Rh", "2d", 0, 0.5, 0.75], ["Ge", "4e", 0, 0, 0.3883]], "relaxed_in": "r²SCAN", "starting_structure": "a calculated one from the Alexandria database"}, "ground_state": {"method": "r²SCAN", "program": "our DFT code", "energy_above_hull_meV_per_atom": 100, "magnetic_order": "none"}, "run_times": {"this_property": ["Our DFT code, r²SCAN single point with Bader charges (5 atoms, 864 k-points): 15 s on 4 vCPUs (AMD EPYC)."]}}